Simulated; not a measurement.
{"formula": "Zr3InN", "space_group": "P4/mbm", "property": "orbital make-up of the electronic states", "method": {"name": "r²SCAN, with Löwdin's projections of the states", "program": "our DFT code", "known_error": "In our tests on 61 crystals, our DFT code and VASP agreed within 0.05 eV on a centre and 1 point on a share nine times in ten, but another choice of orbitals often changes a share by 10 to 60% of itself, and typically moves a centre by 0.1 eV, or by 0.3 for an early metal's d and 0.7 for a metal's p."}, "notes": ["Our DFT code projects the states on free atoms' orbitals, made orthogonal by Löwdin's method, and our own script averages over energy, so counts and shares are approximate.", "A shell's centre is the mean energy of the middle 80% of its filled states, over all its element's atoms, and its marks are the means around their 10% and 90% points. Its count includes its share of the bonds, so a formally empty shell has one too.", "What a shell has below the lowest energy that is counted, as in the 2s bands of N, O and F, is left out, so its count can be short.", "Energies are from the Fermi level, and states are counted down to −12 eV, or −17 for In 5s. A shell may have gaps between its marks, so its centre is a mean and needn't be a level. Weight in a distant band can pull a mark far out, and the centre too.", "Densities of states are of both spins, and are converged to about 5%, except beside narrow peaks and in dips. Those at the Fermi level are averaged over about 0.1 eV, so beside a steep edge they take in its tail.", "The rest of the states lies in shells that aren't named, such as most elements' outer s, or in no orbital, as between the atoms. Most metals' empty p shells aren't projected on, so their neighbours' counts and shares take in part of that weight.", "These states are calculated without spin–orbit coupling, which would split In 5p."], "structure": {"cell": {"a": 6.199, "c": 4.781}, "sites": [["Zr", "2a", 0, 0, 0], ["Zr", "4h", 0.2066, 0.7066, 0.5], ["In", "2d", 0, 0.5, 0], ["N", "2b", 0, 0, 0.5]], "relaxed_in": "r²SCAN", "starting_structure": "a calculated one from the Alexandria database"}, "values": {"filled_shells": {"Zr 4d": {"electrons_per_atom": 2.9, "centre_eV": -2.2, "lower_mark_eV": -5.7, "upper_mark_eV": -0.4}, "In 5s": {"electrons_per_atom": 1.1, "centre_eV": -6.51, "lower_mark_eV": -7.3, "upper_mark_eV": -4.8}, "In 5p": {"electrons_per_atom": 2.5, "centre_eV": -2.47, "lower_mark_eV": -4.1, "upper_mark_eV": -1.4}, "N 2p": {"electrons_per_atom": 4.1, "centre_eV": -4.97, "lower_mark_eV": -6.2, "upper_mark_eV": -3.6}}, "states_at_the_fermi_level_per_eV_per_atom": 0.47, "mean_states_per_eV_per_atom_in_ranges_from_the_fermi_level": {"−1.5 to 0 eV": 0.53, "−0.3 to 0 eV": 0.52, "0 to 0.3 eV": 0.62, "0 to 1.5 eV": 0.73}, "shares_at_the_fermi_level_percent": {"Zr 4d": 82, "In 5p": 9, "N 2p": 3, "In 5s": 1, "the rest": 6}, "states_at_the_fermi_level_per_eV_per_atom_of_its_element": {"Zr 4d": 0.65, "In 5s": 0.016, "In 5p": 0.21, "N 2p": 0.064}}, "ground_state": {"method": "r²SCAN", "program": "our DFT code", "energy_above_hull_meV_per_atom": 67, "magnetic_order": "none"}, "notes_on_the_results": {"notes": ["Within 1.5 eV of the Fermi level the density of states, per eV and atom and averaged over about 0.1 eV, is highest (0.95) at +0.40 eV. Within 1.5 eV of the Fermi level it is lowest (0.33) at −1.45 eV.", "The remaining notes are on the crystal's structure and ground state.", "The crystal lies 67 meV per atom above another structure of this formula, one built by analogy with a form of Zr₃AlN, in space group Cmcm."]}, "run_times": {"this_property": ["Our DFT code, r²SCAN single point with density of states (10 atoms, 288 k-points, 1,694-point k-mesh for the density of states): 16 s on 16 vCPUs (AMD EPYC)."]}}